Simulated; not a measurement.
{"material": "amorphous SiO₂/largely crystalline HfO₂ with an oxide layer of 75% Sr and 25% Te", "family": "dipole layers between amorphous silica and largely crystalline hafnia", "design": {"dopant": "Te", "codopant": "Sr", "share": 75}, "added_cations_1e14_per_cm2": {"Sr": 5.44, "Te": 1.81}, "method": "Learned potentials made this structure. NEP89 quenched the two films, and PET-MAD relaxed them, and then, with every mass set to 25 u, melted the middle of the stack at 5000 K, held it at 3200 K for 4.5 ps, cooled it to 1400 K in 9 ps and then to 100 K, and relaxed it. r²SCAN at 500 eV (PAW, Γ point, dipole correction) then relaxed it for up to 12 steps, towards 0.12 eV/Å. Atoms tagged 0 stayed where the potentials put them, and those tagged 2 moved as one body. The undoped stacks' and crystalline oxides' values were calculated beforehand in the DFT code, with the same PAW files. A threshold shift is the vacuum step of a blank, which is the same stack with a layer of HfO₂, less this stack's.", "check_against_measurements": "This method missed its check: for six elements, differences between mean shifts were 0.32 V off, where 0.25 was allowed and predicting no change gives 0.44. That supports a large change's direction, and not its size. The other quantities are unchecked. Measured with Sr alone, in other stacks: the most negative of five caps of unknown dose (Kirsch et al., Applied Physics Letters, 2008), whose shifts were 0.25 to 0.6 V in size (Sivasubramani et al., VLSI Symposium 2007). No measured shift was compared for Te.", "limits": "There is no silicon channel, gate metal or fixed charge, and the layer was put at the interface by hand. The potentials have no explicit long-range electrostatics. PET-MAD's energies favour large dipoles more than r²SCAN's do, so it probably exaggerates differences between layers. The slab's free faces can set its gap. The melt's height is fixed by an assumed volume for each oxide, which the added thickness mostly repeats.", "note": "This is one small glass. Its step scatters from glass to glass by 0.6 to 1.2 V, depending on the layer, so only the mean of many is a prediction. A state's shares are as the DFT code divides it among the atoms, and another division would give other shares.", "zero_of_the_shifts": "The blank only adds HfO₂ to HfO₂, which should shift nothing, yet its vacuum step lies 0.26 ± 0.05 V from that of the stack with no layer, for an unknown cause. So the zero of these shifts is unsure by about that much, and those from the blank were mostly more negative than the measured ones.", "threshold_shift_of_all_cells_V": {"mean": -1.175, "standard_error": 0.09, "cells": 128, "mean_from_the_stack_with_no_layer": -0.911}, "r2SCAN": {"vacuum_step_hafnia_less_silica_eV": -1.031, "slab_gap_eV": 3.918, "highest_filled_state_shares": {"Si": 0.0, "O": 0.79, "Hf": 0.02, "Sr": 0.01, "Te": 0.18}, "lowest_empty_state_shares": {"Si": 0.0, "O": 0.39, "Hf": 0.6, "Sr": 0.0, "Te": 0.0}, "threshold_shift_V": 0.179, "largest_force_left_eV_per_angstrom": 0.1, "dopants": {"Sr": {"effective_coordination_number": 4.9, "oxygen_bond_angstrom": 2.549, "share_of_its_oxygens_on_Si": 0.37, "share_of_its_oxygens_on_Hf": 0.57}, "Te": {"effective_coordination_number": 3.18, "oxygen_bond_angstrom": 1.921, "share_of_its_oxygens_on_Si": 0.0, "share_of_its_oxygens_on_Hf": 0.71}}, "Si_O_Si_bridges": 45, "oxygens_on_one_Si": 6, "O_O_bonds": 0}, "structure_from_the_learned_potentials": {"cell_angstrom": [10.5, 10.5, 29.0], "elements": "Si O Si O O O O O O Si O O O O Si Si O Si O Si O O O O Si O Si Si O O Si O O Si Si Si O O O Si O Si O O O Si Si Si Si O O O O O O O O O O O Si Si O O Si O O Si O O O O O O O Hf Hf O O Hf O O O Hf O O Hf O Hf O O Hf O Hf O O Hf Hf O O Hf O O Hf O O O O Hf Hf Hf O O O O O Hf O Hf O O O O O O O O Hf Hf O O O Hf Hf Hf O O O O O O Hf Hf O O Sr O O Sr Sr O O O Sr Te Sr O Sr O O O Te", "tags": "000101000011010100011110011110011111011001010010000110010001110111100011112121111121212121212111112212112121222211122122222112111221221212221222111111111111111111", "positions_angstrom": [[9.522, 5.212, 6.309], [1.116, 10.161, 7.52], [8.882, 2.516, 6.302], [1.484, 10.149, 11.72], [2.77, 6.05, 5.477], [8.044, 2.558, 12.704], [8.828, 3.955, 5.525], [6.67, 3.954, 8.875], [2.35, 8.626, 5.594], [1.227, 9.735, 5.93], [0.193, 8.053, 12.466], [8.679, 4.226, 10.17], [7.623, 1.512, 6.035], [4.41, 8.033, 10.128], [9.323, 7.994, 6.249], [3.488, 4.422, 8.997], [2.025, 3.406, 5.214], [4.542, 7.228, 8.76], [2.175, 1.933, 7.265], [2.714, 0.651, 11.226], [8.491, 0.912, 10.561], [0.739, 1.982, 9.339], [2.068, 2.151, 11.523], [5.944, 7.46, 7.941], [6.15, 8.318, 6.561], [3.943, 0.411, 12.192], [9.413, 8.547, 13.37], [10.278, 7.767, 9.355], [2.754, 0.445, 9.569], [8.635, 5.38, 7.677], [1.447, 2.0, 5.808], [6.935, 9.321, 10.325], [6.21, 2.217, 10.807], [6.764, 9.207, 11.957], [9.63, 5.132, 11.123], [1.278, 3.094, 10.441], [1.71, 0.561, 5.087], [4.264, 3.062, 9.354], [4.793, 6.001, 12.097], [3.375, 7.465, 6.045], [9.518, 6.581, 5.466], [7.422, 1.543, 11.671], [7.717, 8.217, 6.141], [4.428, 5.688, 9.252], [3.365, 7.484, 7.67], [2.111, 4.739, 6.19], [1.432, 8.523, 11.541], [8.258, 4.146, 8.652], [6.875, 0.624, 7.201], [3.033, 4.495, 7.486], [9.944, 7.774, 7.755], [6.835, 0.239, 12.47], [8.958, 5.589, 12.451], [5.924, 9.937, 6.654], [8.842, 2.826, 7.9], [9.431, 9.046, 9.883], [4.935, 7.755, 5.59], [0.576, 4.932, 6.689], [10.242, 9.147, 5.56], [1.266, 8.127, 9.967], [8.226, 10.075, 9.648], [5.813, 2.669, 9.31], [5.98, 1.523, 8.194], [10.014, 6.342, 10.067], [4.364, 7.441, 11.658], [0.247, 3.903, 11.399], [7.951, 8.312, 12.631], [1.67, 0.915, 8.417], [10.326, 1.927, 5.93], [8.086, 10.448, 8.046], [2.136, 4.322, 9.859], [2.826, 7.9, 12.148], [7.986, 3.886, 16.048], [9.448, 10.09, 13.781], [1.359, 4.701, 23.909], [1.635, 0.763, 16.495], [8.364, 6.146, 22.378], [6.714, 7.438, 17.581], [6.281, 4.744, 17.77], [0.506, 7.708, 16.095], [8.235, 1.525, 16.676], [10.439, 7.007, 17.871], [6.607, 2.31, 21.903], [9.832, 3.02, 16.664], [1.352, 2.258, 23.846], [5.957, 5.863, 15.261], [3.108, 3.553, 23.485], [4.881, 8.582, 19.334], [6.609, 3.56, 23.489], [2.95, 1.432, 18.052], [4.862, 9.952, 23.905], [0.816, 5.278, 18.563], [10.106, 7.553, 21.888], [3.042, 2.416, 19.826], [2.377, 8.963, 19.146], [2.843, 1.126, 14.735], [10.279, 2.278, 19.743], [6.622, 2.587, 17.013], [6.612, 10.28, 22.092], [8.365, 9.958, 23.903], [6.732, 0.616, 19.603], [3.112, 5.024, 22.093], [0.855, 4.467, 16.7], [3.188, 7.229, 19.691], [10.109, 10.279, 22.082], [7.784, 5.969, 20.086], [3.107, 2.303, 21.897], [0.426, 1.992, 15.355], [4.862, 0.895, 22.383], [10.112, 8.807, 23.471], [1.36, 0.892, 22.37], [10.101, 2.307, 21.891], [1.346, 1.06, 20.313], [9.638, 3.883, 18.628], [2.766, 5.974, 18.19], [8.36, 2.265, 23.855], [4.862, 6.142, 22.382], [1.461, 3.633, 19.726], [3.114, 8.805, 23.475], [6.622, 7.558, 21.896], [3.116, 7.552, 21.893], [3.114, 10.276, 22.085], [4.856, 4.704, 23.913], [0.488, 9.628, 16.477], [1.355, 6.46, 20.279], [1.362, 7.51, 23.841], [4.749, 0.846, 20.204], [6.656, 7.629, 19.598], [3.93, 10.113, 18.36], [8.372, 7.514, 23.854], [6.611, 5.031, 22.1], [2.19, 7.155, 15.349], [8.36, 0.899, 22.377], [1.361, 6.138, 22.374], [6.308, 4.426, 19.827], [4.855, 2.26, 23.859], [8.625, 1.126, 20.255], [4.867, 7.511, 23.852], [8.361, 4.708, 23.91], [10.111, 5.025, 22.089], [7.701, 9.297, 19.561], [6.617, 8.808, 23.481], [10.108, 3.554, 23.481], [1.363, 9.952, 23.896], [3.193, 9.784, 16.615], [3.652, 8.931, 14.406], [9.443, 7.718, 14.8], [6.898, 2.627, 19.034], [10.443, 8.845, 19.696], [7.8, 9.935, 15.724], [4.497, 3.698, 19.743], [5.014, 2.738, 15.762], [5.05, 6.194, 20.243], [6.81, 4.877, 12.966], [7.326, 5.893, 16.535], [10.369, 1.651, 13.048], [5.379, 8.51, 12.439], [3.406, 5.141, 16.073], [5.492, 0.1, 14.83], [0.224, 1.574, 17.895], [5.916, 0.483, 17.785], [4.592, 1.584, 14.151]]}, "structure_after_r2SCAN": {"cell_angstrom": [10.5, 10.5, 29.0], "elements": "Si O Si O O O O O O Si O O O O Si Si O Si O Si O O O O Si O Si Si O O Si O O Si Si Si O O O Si O Si O O O Si Si Si Si O O O O O O O O O O O Si Si O O Si O O Si O O O O O O O Hf Hf O O Hf O O O Hf O O Hf O Hf O O Hf O Hf O O Hf Hf O O Hf O O Hf O O O O Hf Hf Hf O O O O O Hf O Hf O O O O O O O O Hf Hf O O O Hf Hf Hf O O O O O O Hf Hf O O Sr O O Sr Sr O O O Sr Te Sr O Sr O O O Te", "tags": "000101000011010100011110011110011111011001010010000110010001110111100011112121111121212121212111112212112121222211122122222112111221221212221222111111111111111111", "positions_angstrom": [[9.522, 5.212, 6.309], [1.116, 10.161, 7.52], [8.882, 2.516, 6.302], [1.549, 10.197, 11.716], [2.77, 6.05, 5.477], [7.972, 2.583, 12.721], [8.828, 3.955, 5.525], [6.67, 3.954, 8.875], [2.35, 8.626, 5.594], [1.227, 9.735, 5.93], [0.158, 8.137, 12.382], [8.674, 4.266, 10.166], [7.623, 1.512, 6.035], [4.398, 8.019, 10.131], [9.323, 7.994, 6.249], [3.507, 4.433, 8.986], [2.025, 3.406, 5.214], [4.542, 7.228, 8.76], [2.175, 1.933, 7.265], [2.733, 0.722, 11.178], [8.471, 0.943, 10.563], [0.734, 2.0, 9.31], [2.085, 2.215, 11.45], [5.944, 7.46, 7.941], [6.15, 8.318, 6.561], [3.977, 0.569, 12.138], [9.366, 8.703, 13.218], [10.274, 7.804, 9.355], [2.772, 0.463, 9.54], [8.635, 5.38, 7.677], [1.447, 2.0, 5.808], [6.878, 9.385, 10.264], [6.18, 2.182, 10.791], [6.725, 9.234, 11.889], [9.63, 5.171, 11.112], [1.284, 3.143, 10.376], [1.71, 0.561, 5.087], [4.258, 3.065, 9.348], [4.753, 6.02, 12.144], [3.375, 7.465, 6.045], [9.518, 6.581, 5.466], [7.387, 1.551, 11.68], [7.717, 8.217, 6.141], [4.458, 5.685, 9.24], [3.365, 7.484, 7.67], [2.111, 4.739, 6.19], [1.438, 8.574, 11.512], [8.258, 4.146, 8.652], [6.875, 0.624, 7.201], [3.033, 4.495, 7.486], [9.944, 7.774, 7.755], [6.821, 0.234, 12.475], [9.011, 5.601, 12.47], [5.924, 9.937, 6.654], [8.842, 2.826, 7.9], [9.408, 9.071, 9.881], [4.935, 7.755, 5.59], [0.576, 4.932, 6.689], [10.242, 9.147, 5.56], [1.265, 8.193, 9.933], [8.212, 10.108, 9.645], [5.81, 2.669, 9.307], [5.98, 1.523, 8.194], [10.026, 6.378, 10.065], [4.335, 7.453, 11.678], [0.252, 3.941, 11.335], [7.935, 8.333, 12.492], [1.67, 0.915, 8.417], [10.326, 1.927, 5.93], [8.086, 10.448, 8.046], [2.141, 4.38, 9.828], [2.808, 7.934, 12.133], [7.902, 4.524, 15.659], [9.409, 10.276, 13.486], [1.289, 5.415, 23.59], [1.54, 1.42, 16.226], [8.294, 6.86, 22.06], [6.762, 8.205, 17.25], [6.229, 5.445, 17.479], [0.483, 8.366, 15.896], [8.162, 2.182, 16.408], [10.389, 7.702, 17.653], [6.537, 3.024, 21.584], [9.766, 3.709, 16.328], [1.282, 2.972, 23.527], [6.036, 6.644, 15.018], [3.037, 4.267, 23.166], [4.81, 9.235, 18.944], [6.539, 4.274, 23.17], [2.875, 2.125, 17.736], [4.792, 10.666, 23.586], [0.762, 5.949, 18.268], [10.036, 8.267, 21.569], [2.973, 3.105, 19.512], [2.308, 9.656, 18.845], [2.754, 1.836, 14.475], [10.204, 2.974, 19.419], [6.563, 3.254, 16.699], [6.542, 10.994, 21.773], [8.294, 10.672, 23.584], [6.659, 1.33, 19.3], [3.042, 5.738, 21.774], [0.792, 5.151, 16.385], [3.121, 7.91, 19.362], [10.038, 10.993, 21.763], [7.717, 6.678, 19.762], [3.036, 3.017, 21.578], [0.321, 2.606, 15.059], [4.792, 1.609, 22.064], [10.042, 9.521, 23.152], [1.289, 1.606, 22.052], [10.03, 3.021, 21.573], [1.27, 1.754, 19.996], [9.558, 4.569, 18.298], [2.698, 6.655, 17.859], [8.29, 2.979, 23.536], [4.792, 6.856, 22.063], [1.394, 4.315, 19.413], [3.043, 9.519, 23.156], [6.552, 8.272, 21.578], [3.045, 8.266, 21.574], [3.044, 10.99, 21.766], [4.786, 5.418, 23.594], [0.358, 10.301, 16.183], [1.306, 7.129, 19.968], [1.291, 8.224, 23.522], [4.665, 1.534, 19.894], [6.592, 8.334, 19.281], [3.861, 10.799, 18.047], [8.301, 8.228, 23.535], [6.541, 5.745, 21.781], [2.153, 7.841, 15.112], [8.29, 1.613, 22.058], [1.291, 6.852, 22.056], [6.243, 5.112, 19.527], [4.784, 2.974, 23.54], [8.557, 1.832, 19.941], [4.797, 8.225, 23.533], [8.291, 5.422, 23.591], [10.04, 5.739, 21.77], [7.613, 10.006, 19.289], [6.547, 9.522, 23.162], [10.037, 4.268, 23.162], [1.292, 10.666, 23.577], [3.088, 10.452, 16.325], [3.688, 9.5, 14.181], [9.392, 8.018, 14.709], [6.841, 3.324, 18.722], [10.374, 9.589, 19.403], [7.709, 10.586, 15.396], [4.438, 4.376, 19.437], [5.021, 3.484, 15.32], [4.986, 6.893, 19.926], [6.854, 5.029, 13.156], [7.344, 6.59, 16.324], [10.354, 1.845, 12.88], [5.344, 8.567, 12.404], [3.28, 5.804, 15.689], [5.408, 0.806, 14.693], [0.153, 2.264, 17.584], [5.83, 1.205, 17.488], [4.5, 2.19, 13.876]]}, "run_times": ["melt and quench of 2 cells with the learned potential PET-MAD, 64 runs (162 atoms): 2,706 to 5,179 s each on 4 vCPUs (AMD EPYC, Intel Xeon).", "r²SCAN relaxation, 128 runs (162 atoms): 121 to 1,333 s each on 16 vCPUs (AMD EPYC, Intel Xeon).", "HSE06 single point, 4 runs (162 atoms): 609 to 1,243 s each on 16 vCPUs (AMD EPYC, Intel Xeon)."]}